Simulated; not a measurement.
{"formula": "Ba2Cr3As2O2", "space_group": "I4/mmm", "property": "surface energy and work function", "of": {"face": "(0 0 1)", "terminations": ["half a plane of Ba, with CrO2 at 1.84 Å beneath it as cut", "half a plane of Ba, with As at 1.81 Å beneath it as cut"]}, "method": {"name": "r²SCAN on a slab", "program": "dft", "known_error": "In our r²SCAN tests on four faces of Fe and Ni, work functions were 0.25 to 1.0 eV too low, and Fe's mean surface energy matched measurement; other magnets' are untested."}, "notes": ["The slab was started in the crystal's magnetic order, and no other was tried at the face.", "The surface stress is rough: in our test on one face of a metal, it went from 0.8 to 1.9 N/m with the mesh and the thickness.", "The moments are sizes, for each element's outermost atoms, however deep those lie. Each is within a sphere whose radius is about 0.4 of its atom's shortest bond, so a change in that bond at the face changes the value by that alone.", "The cut leaves half of one plane on each side, and a face that ends in a whole plane can have very different values.", "The cut breaks 12.0 Ba–As (3.41 Å) and 12.0 Ba–O (2.75 Å) bonds per nm², for the two new faces together.", "The slab's two sides differ, so its energy and stress are their means, and any pair of numbers is in the order of the terminations.", "The slab is bare and stoichiometric. A learned potential (PET-OMat) chose its cut and starting positions, from which r²SCAN relaxed it, with its middle held. A reconstruction may have been missed, and no other thickness was tried.", "The remaining notes are on the crystal's structure and ground state.", "r²SCAN can give a metal moments that are too large, or that the real one lacks, and can choose the wrong order.", "r²SCAN's large moments on Cr made several metals' volumes over 5% too large in our tests.", "r²SCAN puts the magnetic metals Cr, Fe and Co too low in energy beside many of their compounds, so this crystal's energy above the hull may be too high."], "caution": "Some of these results are doubtful; see the notes after them.", "values": {"mean_surface_energy_J_per_m2": 1.0, "work_function_eV": [1.15, 1.57], "mean_tensile_surface_stress_averaged_over_directions_N_per_m": 0.7, "outer_atoms_move_out_from_slab_middle_A": [{"Ba": -0.19}, {"Ba": -0.43}], "moment_within_spheres_of_topmost_atoms_μB": [{"Cr": 2.83}, {"Cr": 3.13}], "their_moment_within_spheres_in_the_crystal_μB": [{"Cr": 2.91}, {"Cr": 3.13}]}, "structure": {"cell": {"a": 4.089, "c": 20.642}, "sites": [["Ba", "4e", 0, 0, 0.4109], ["Cr", "2a", 0, 0, 0], ["Cr", "4d", 0, 0.5, 0.25], ["As", "4e", 0, 0, 0.1768], ["O", "4c", 0, 0.5, 0]], "relaxed_in": "r²SCAN", "starting_structure": "a calculated one from the Open Quantum Materials Database", "slab": {"atoms": 36, "thickness_A": 20.6, "surface_cell": {"a": 4.09, "b": 8.17, "gamma": 90.0}}}, "ground_state": {"method": "r²SCAN", "program": "dft", "energy_above_hull_meV_per_atom": 17, "magnetic_order": "antiferromagnetic"}, "notes_on_the_results": {"notes": ["A work function as low as this is doubtful, and the real one is probably higher.", "Another cut of this face gives 1.1 J/m², as the mean of its two sides."]}, "run_times": {"this_property": ["The learned potential PET-OMat, first guess at the structure, which DFT may not use (18 atoms): 12 s on 4 vCPUs (AMD EPYC).", "The learned potential PET-OMat, screening and relaxations of candidate slabs, 5 runs: from 9 s (at most 96 atoms) to 2.6 min (at most 96 atoms, 12 faces) on 16 vCPUs, summing to 5.8 min.", "r²SCAN relaxation in a fixed cell, 3 runs (spin-polarised, cell with vacuum): from 54 s (18 atoms, 81 k-points, 5 steps) to 4.2 min (54 atoms, 18 k-points, 8 steps) on 16 vCPUs (AMD EPYC), summing to 7.5 min.", "r²SCAN single point, 6 runs (spin-polarised): from 46 s (18 atoms, 784 k-points) to 2.6 min (54 atoms, 42 k-points, cell with vacuum) on 16 vCPUs (AMD EPYC), summing to 9.7 min.", "r²SCAN relaxation in a fixed cell, unfinished (108 atoms, 14 k-points, spin-polarised, cell with vacuum): 8.2 h on 32 vCPUs (AMD EPYC).", "Together these used 269 vCPU-hours.", "These runs were for 4 cuts of its faces together."]}}